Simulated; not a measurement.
{"material": "amorphous HfSiO₄", "defect": "Al in place of Si", "method": "These results are calculated by density functional theory, in the hybrid HSE06 unless a key names another functional. The film is modelled by 6 periodic cells, with no surface, which were chosen from 8 for a low energy, a wide gap and few dangling bonds. First the learned potential PET-MAD-S 1.6 quenched them from the melt at about 70 K/ps, with springs to keep hot anions from pairing. r²SCAN then aged each by keeping whichever of over 100 local disturbances lowered it, and r²SCAN+rVV10 relaxed it to zero stress. Plain r²SCAN then relaxed its atoms once more. Each site is a random Si atom of a cell. The film only relaxes about the defect, and isn't melted or annealed with it, so an impurity that was there during growth may be bonded otherwise. Our plane-wave PAW DFT code relaxed each charge at fixed volume and spin, first in r²SCAN (500 eV) from distorted starts and from the neighbouring charges' structures, and then in HSE06 (450 eV) from the best of those, at Γ. Spin–orbit coupling and zero-point motion are left out. Charged cells have Kumagai and Oba's correction, and vertical levels that of Gake et al., both in our own code, with the film's dielectric constants from perturbation theory in r²SCAN, at Γ in one to three of its cells.", "known_error": "In our tests, mostly on vacancies, H and main-group guests in oxides and nitrides, a site's thermodynamic level in HSE06 moved by 0.05 eV in VASP at the same structures (root mean square), by 0.2 in a cell four times as large, and by 0.2 with 60% more starts, which moved a mean of six sites by 0.1. Most hardly moved, and a few by 1 eV or more. Those starts moved HSE06's vertical levels by 0.4 eV, and formation energies in both HSE06 and r²SCAN by 0.2, apart from two sites in Si₃N₄. Where we compared them, HSE06's gaps of such cells lay from about 1.5 eV under measured ones (SiO₂ and AlN) to about 1 over (Nb₂O₅), so whether a level near an edge is in a real film's gap isn't settled.", "check_against_measurements": "In HSE06, eleven vertical levels in amorphous oxides were 0.9 eV from measured absorption, photoemission and detrapping energies (root mean square), which misses our bar of 0.6, though an absorption also has the attraction that these leave out. The error in a change was 1.2 eV, against 2.1 for predicting none. HSE06's thermodynamic levels in two silicate glasses failed against redox potentials in melts: under 80% of pairs were in order, and changes were worse than predicting none. A melt compensates each charge and these cells don't, and the errors follow the defect's charge, by about 1 eV for each unit.", "definitions": "A level is the Fermi level at which two relaxed charges are equal in energy, whatever barrier lies between them. A vertical level keeps the atoms of its first charge, and has no attraction between electron and hole. Each method's edges are its own highest filled and lowest empty levels of the same cell with nothing added. They can be tail states, and they and the film's own traps can lie on the miscoordinated atoms that a fast quench leaves. U is the level at which a charge gains an electron less that at which it loses one. It is given only at sites where every carrier is on or beside the defect, and the spin on the Al changes in both steps with no bond between anions made or broken, so its mean needn't be the difference of the mean levels. A carrier counts as spread if under about half of it lies in a sphere of 15 atoms' volume. So small a cell can't hold a shallow, hydrogen-like state. A state with no unpaired electron is spin-restricted. Each method has its own state of each charge, which is the lowest that it found, except that one with a spread carrier has to be 0.7 eV lower to count, and one with a carrier trapped elsewhere 0.5 eV. Charges that weren't tried can be lower, as the film itself can trap further carriers. A bond is any contact within 0.45 Å of the covalent radii's sum that no third atom bridges at over 80°. Formation energies have the Fermi level at the method's own valence edge, and exchange atoms with fcc Al and Si. They leave out what the glass itself gained, where undoing the defect shows a gain. If the Al held all the change, its formal valence would be the charge plus 4. An atom's spin or share is that in its Voronoi cell.", "charges_tried": ["0", "−1"], "site": "3 of 6", "place_angstrom": [3.19, 7.68, 5.93], "bonds_of_the_Si_that_was_there_in_r2scan": "O at 1.62, O at 1.62, O at 1.62, O at 1.63 Å", "the_host_cells_atoms_by_number_of_bonds_in_r2scan": {"Hf": {"5": 3, "6": 9, "7": 6}, "O": {"2": 35, "3": 35, "4": 2}, "Si": {"4": 18}}, "structure_before_relaxing_made_from_the_r2scan_host": {"lattice_angstrom": [[11.518, -0.113, 0.34], [-0.113, 11.461, 0.199], [0.34, 0.199, 11.289]], "positions_angstrom": {"Hf1": [7.66, 9.2, 2.18], "Hf2": [6.88, 6.23, 3.73], "Hf3": [9.66, 10.24, 7.6], "Hf4": [7.88, 3.55, 4.8], "Hf5": [10.28, 5.76, 9.98], "Hf6": [1.87, 8.16, 2.47], "Hf7": [10.61, 1.58, 5.61], "Hf8": [9.3, 8.92, 10.45], "Hf9": [7.27, 6.75, 11.38], "Hf10": [7.3, 0.22, 5.04], "Hf11": [2.53, 3.62, 5.85], "Hf12": [1.2, 1.51, 1.29], "Hf13": [2.42, 6.29, 8.42], "Hf14": [11.29, 7.45, 7.28], "Hf15": [5.84, 5.38, 6.86], "Hf16": [1.48, 0.86, 7.5], "Hf17": [9.59, 0.59, 2.69], "Hf18": [4.98, 1.98, 6.75], "O19": [6.54, 9.59, 6.0], "O20": [5.34, 0.03, 6.17], "O21": [5.98, 5.49, 8.83], "O22": [7.21, 1.67, 10.68], "O23": [5.86, 9.75, 2.57], "O24": [10.62, 7.07, 11.47], "O25": [10.53, 7.1, 2.91], "O26": [0.44, 6.56, 8.76], "O27": [6.72, 6.99, 5.91], "O28": [11.37, 9.42, 6.47], "O29": [9.76, 3.47, 5.84], "O30": [6.53, 2.09, 5.36], "O31": [7.47, 4.14, 2.76], "O32": [2.27, 10.68, 8.38], "O33": [4.5, 3.94, 6.6], "O34": [4.78, 9.69, 8.24], "O35": [9.92, 5.5, 7.9], "O36": [4.1, 11.14, 3.84], "O37": [10.92, 6.75, 5.5], "O38": [9.6, 9.0, 1.24], "O39": [0.94, 3.48, 1.36], "O40": [8.79, 10.44, 9.35], "O41": [4.07, 6.64, 6.83], "O42": [8.59, 7.06, 9.86], "O43": [3.47, 5.2, 9.66], "O44": [3.64, 10.18, 10.57], "O45": [4.86, 0.98, 9.79], "O46": [3.94, 9.11, 5.83], "O47": [4.98, 6.28, 3.23], "O48": [0.95, 9.36, 3.75], "O49": [2.9, 8.11, 9.14], "O50": [2.88, 7.24, 4.4], "O51": [5.47, 6.03, 11.29], "O52": [6.28, 4.71, 4.91], "O53": [9.72, 2.86, 8.24], "O54": [4.51, 0.02, 1.01], "O55": [0.67, 8.42, 0.95], "O56": [7.76, 8.18, 4.07], "O57": [0.88, 2.35, 5.79], "O58": [3.36, 9.27, 2.07], "O59": [7.47, 6.99, 1.95], "O60": [11.11, 0.34, 1.5], "O61": [1.78, 7.71, 6.72], "O62": [3.01, 4.6, 4.2], "O63": [3.63, 1.87, 4.95], "O64": [3.06, 2.02, 7.4], "O65": [8.87, 5.54, 4.36], "O66": [5.37, 3.51, 10.48], "O67": [1.83, 4.95, 7.04], "O68": [8.08, 4.77, 0.2], "O69": [8.18, 10.69, 3.71], "O70": [2.5, 6.3, 2.16], "O71": [0.56, 1.94, 8.87], "O72": [9.82, 1.42, 10.4], "O73": [8.67, 0.18, 6.36], "O74": [10.49, 8.63, 8.75], "O75": [10.81, 3.91, 10.33], "O76": [2.63, 1.03, 11.13], "O77": [8.84, 8.62, 6.59], "O78": [10.95, 2.26, 3.45], "O79": [10.83, 11.32, 4.65], "O80": [7.52, 8.84, 11.43], "O81": [8.19, 11.25, 1.25], "O82": [11.07, 0.33, 7.19], "O83": [8.67, 1.66, 4.22], "O84": [1.79, 11.28, 5.4], "O85": [9.98, 4.26, 1.9], "O86": [8.54, 2.22, 1.32], "O87": [6.26, 2.34, 8.23], "O88": [11.47, 4.84, 3.86], "O89": [7.74, 4.32, 6.9], "O90": [2.12, 1.01, 2.9], "Si91": [7.57, 8.34, 5.68], "Si92": [10.4, 6.05, 4.17], "Si93": [11.27, 3.71, 2.73], "Si94": [9.3, 4.13, 7.3], "Si95": [10.69, 7.78, 1.45], "Si96": [8.47, 3.89, 1.51], "Si97": [5.95, 2.17, 9.79], "Si98": [3.33, 9.64, 9.08], "Si99": [4.42, 10.41, 2.42], "Si100": [5.05, 9.92, 6.68], "Si101": [5.02, 5.05, 10.07], "Si102": [3.41, 5.94, 3.43], "Si103": [0.46, 10.37, 4.87], "Si104": [4.0, 0.22, 10.91], "Si105": [8.57, 1.3, 11.39], "Si106": [2.99, 0.63, 4.18], "Si107": [10.66, 2.5, 9.55], "Al108": [3.19, 7.68, 5.93]}}, "gap_in_hse06_ev": 6.04, "gap_in_r2scan_ev": 4.88, "levels": [{"charges": "0/−1", "above_valence_edge_in_hse06_ev": 1.24, "below_conduction_edge_in_hse06_ev": 4.8, "above_valence_edge_in_r2scan_ev": 0.49, "notes_on_hse06": ["Here a carrier lies mainly on the film's atoms beyond the defect's first neighbours at charge 0, in a trap that the film has anyway or that the defect made."]}], "states_in_hse06": [{"charge": "0", "unpaired_electrons": 1, "carriers": "some trapped elsewhere in the film", "lowest_of_the_charges_tried_at_fermi_levels": "below 1.24 eV", "formation_energy_in_r2scan_ev": 1.79, "bonds_of_the_added_Al": "O at 1.71, O at 1.73, O at 1.74, O at 1.78 Å", "atoms_with_most_spin": [{"atom": "O67", "spin": 0.86, "from_the_added_atom_angstrom": 3.2, "bonds": "Hf at 2.08, Hf at 2.18 Å"}, {"atom": "O41", "spin": 0.11, "from_the_added_atom_angstrom": 1.8, "bonds": "Al at 1.78, Hf at 2.12, Hf at 2.19 Å"}], "unpaired_electrons_tried_in_either_method": [1], "starts": {"HSE06": 3, "r²SCAN": 9}, "largest_force_ev_per_angstrom": 0.026, "relaxed_positions_of_atoms_that_moved_over_0.15_angstrom": {"Hf11": [2.64, 3.47, 5.66], "Hf13": [2.45, 6.44, 8.48], "O41": [3.97, 6.47, 6.91], "O50": [2.77, 7.18, 4.25], "O70": [2.57, 6.28, 1.99]}}, {"charge": "−1", "unpaired_electrons": 0, "lowest_of_the_charges_tried_at_fermi_levels": "above 1.24 eV", "formation_energy_in_r2scan_ev": 2.28, "correction_included_in_hse06_ev": 0.19, "bonds_of_the_added_Al": "O at 1.71, O at 1.73, O at 1.74, O at 1.77 Å", "unpaired_electrons_tried_in_either_method": [0], "starts": {"HSE06": 1, "r²SCAN": 7}, "largest_force_ev_per_angstrom": 0.029, "relaxed_positions_of_atoms_that_moved_over_0.15_angstrom": {"O50": [2.79, 7.22, 4.26]}}]}